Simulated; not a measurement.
{"formula": "Cu2WS4", "space_group": "P-42m", "property": "effective masses", "method": {"name": "r²SCAN+rVV10 without spin–orbit coupling or phonons, as the bare bands' conductivity masses, averaged over each edge's carriers at 300 K", "program": "The DFT code and BoltzTraP2 26.3.1", "known_error": "In our tests against HSE06 with spin–orbit coupling, r²SCAN's mean masses were 8% off for the electrons of 12 semiconductors and 13% off for the holes of nine, which were mostly too light."}, "notes": ["A carrier's mass is the harmonic mean over directions.", "The distance to the next band is the least at one k-point, among the states within 0.1 eV of the edge.", "Spin–orbit coupling on its heavy atoms can change the masses markedly.", "Spin–orbit coupling splits a degenerate valence top, and can make the holes' density-of-states mass lighter.", "The remaining notes are on the crystal's structure and ground state.", "r²SCAN+rVV10 puts Cu's and Ag's filled d levels too high, so such a compound's gap is typically 0.6 to 1.1 eV too narrow, and can close."], "caution": "The crystal's structure or ground state is in some doubt; see the notes after the results.", "structure": {"cell": {"a": 5.384, "c": 5.188}, "sites": [["Cu", "2e", 0.5, 0, 0], ["W", "1a", 0, 0, 0], ["S", "4n", 0.2394, 0.2394, 0.2487]], "relaxed_in": "r²SCAN+rVV10", "starting_structure": "a calculated one from the Materials Project"}, "values": {"electron_mass_mₑ": 1.1, "electron_masses_by_direction_mₑ": {"in the ab plane": 1.3, "along c": 0.78}, "electron_density_of_states_mass_mₑ": 1.7, "effective_density_of_conduction_states_at_300_K_per_cm3": 5.7e+19, "conduction_bottom_at": "X", "distance_to_the_next_conduction_band_eV": 0.51, "hole_mass_mₑ": 1.2, "hole_masses_by_direction_mₑ": {"in the ab plane": 1.2, "along c": 1.1}, "hole_density_of_states_mass_mₑ": 2.2, "effective_density_of_valence_states_at_300_K_per_cm3": 8e+19, "valence_top_at": "A", "distance_to_the_next_valence_band_eV": 0.0}, "ground_state": {"method": "r²SCAN+rVV10", "program": "dft", "energy_above_hull_meV_per_atom": 46, "magnetic_order": "none"}, "notes_on_the_results": {"notes": ["Two bands meet at the valence top.", "The remaining notes are on the crystal's structure and ground state.", "Another structure of this formula, a measured one (COD 7117863) in space group I-42m, lies 7 meV per atom below the crystal."]}, "run_times": {"this_property": ["r²SCAN+rVV10 single point with band energies, 2 runs (7 atoms, 54 k-points): 8 s (bands at 9 k-points) and 12 s (bands at 45 k-points) on 4 vCPUs (AMD EPYC).", "r²SCAN+rVV10 single point with band energies, 4 runs (7 atoms, 54 k-points): from 8 s (bands at 253 k-points) to 11 s (bands at 229 k-points) on 16 vCPUs (AMD EPYC), summing to 36 s.", "BoltzTraP2, band interpolation and Boltzmann transport (7 atoms, 5 bands, 496 irreducible k-points): 14 s on 4 vCPUs (AMD EPYC).", "Together these used 12 vCPU-minutes."]}}